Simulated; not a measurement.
{"formula": "Ga2Al2Sn", "space_group": "I4/mmm", "property": "plasma frequency and Fermi velocity", "method": {"name": "r²SCAN", "program": "The DFT code and BoltzTraP2 26.3.1", "known_error": "In our tests on 28 metals, its plasma frequencies missed the measured ones by 13% in the median and were mostly too high, most of all in the magnets Fe and FeSn, at 1.7 and 2.6 times the measured."}, "notes": ["BoltzTraP2 interpolated the bands from 444 irreducible k-points. The sums over the Fermi surface are at 300 K, without spin–orbit coupling. The plasma frequency is Drude's, unscreened. All electrons are taken to have one mean free path λ, which isn't calculated. Correlations that make electrons heavier are left out.", "The remaining notes are on the crystal's structure and ground state.", "r²SCAN puts grey tin, the reference for Sn, about 0.1 eV per atom too far below white tin, the metal (against the real difference in Mehl et al., arXiv:2010.07168). So a metal's formation energy can be about 0.1 eV too high for each Sn atom, as our fit to measured intermetallics also finds, with a wide scatter. That changes its energy above the hull only where elemental Sn is a competing phase."], "structure": {"cell": {"a": 4.245, "c": 11.026}, "sites": [["Ga", "4e", 0, 0, 0.3893], ["Al", "4d", 0, 0.5, 0.25], ["Sn", "2a", 0, 0, 0]], "relaxed_in": "r²SCAN", "starting_structure": "a calculated one from the Alexandria database"}, "values": {"plasma_frequency_eV": 6.99, "rms_fermi_velocity_1e5_m_per_s": 11.3, "resistivity_times_mean_free_path_1e-16_ohm_m2": 11.9, "lowest_plasma_frequency_eV": 5.92, "highest_plasma_frequency_eV": 7.47, "resistivity_times_mean_free_path_along_best_axis_1e-16_ohm_m2": 10.6, "resistivity_times_mean_free_path_along_worst_axis_1e-16_ohm_m2": 15.9}, "ground_state": {"method": "r²SCAN", "program": "dft", "energy_above_hull_meV_per_atom": 131, "magnetic_order": "none"}, "notes_on_the_results": {"notes": ["The plasma frequency is 7.47 eV in the ab plane and 5.92 along c, with a root mean square of 6.99. On their own k-mesh, these sums have 0.29 states per eV and atom at the Fermi level.", "The resistivity times λ is 10.6 × 10⁻¹⁶ Ω m² in the ab plane and 15.9 along c, with a harmonic mean of 11.9."]}, "run_times": {"this_property": ["r²SCAN single point with band energies, 4 runs (5 atoms, 512 k-points): from 10 s (bands at 89 k-points) to 26 s (bands at 320 k-points) on 4 vCPUs (Intel Xeon), summing to 86 s.", "r²SCAN single point with band energies (5 atoms, 512 k-points, bands at 444 k-points): 8 s on 16 vCPUs (Intel Xeon).", "BoltzTraP2, band interpolation and Boltzmann transport, 3 runs (5 atoms, 4 bands): from 8 s (89 irreducible k-points) to 10 s (187 irreducible k-points) on 4 vCPUs (AMD EPYC), summing to 26 s.", "Together these used 9.6 vCPU-minutes."]}}